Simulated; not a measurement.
{"subject": "Diffusion of one Pd adatom on monolayer h-BN", "series": ["Adatoms on monolayer h-BN, in which the adatom changes", "Pd adatoms on free-standing monolayers, in which the monolayer changes"], "substrate": "The cell has B₂₅N₂₅ and one adatom, in 12.50 × 12.50 Å at 60°, and is 15.5 Å high. The sheet is free-standing, with no atom held, and its unstrained r²SCAN+rVV10 lattice constant is 2.499 Å. The clean slab was relaxed in each semilocal method, also from one random shake, which found nothing lower by over 0.02 eV.", "method": {"r²SCAN+rVV10": "Plane-wave PAW in the DFT code, with a cutoff of 510 eV (the middle of a smooth one), 2 × 2 k-points centred on Γ, Gaussian smearing of 0.01 eV extrapolated to zero, and a dipole correction. Spin is collinear, with a free moment. Each site and saddle is converged to 0.03 eV/Å on DFT's own forces, and each saddle's DFT curvature along its path is negative or nearly zero, unless a doubt says otherwise. Forces had an SCF tolerance of 1e-6 eV an atom, which is looser than the default. Each energy had the default, and the program's search for lower electronic states.", "rev-vdW-DF2": "Converged in the same way at its own lattice constant (+0.4%), with a cutoff of 510 eV. Its points began at r²SCAN+rVV10's, and it had no search of its own for other sites or paths.", "PBEsol": "Converged in the same way at its own lattice constant (+0.2%), with a cutoff of 510 eV. Its points began at r²SCAN+rVV10's, and it had no search of its own for other sites or paths.", "HSE06+D3(BJ)": "Single points on r²SCAN+rVV10's structures, at 510 eV, with the search for lower electronic states. D3 has its published weights, under which its coefficients can jump along a path, so the barriers are HSE06's without it. Only each route's highest saddle was repeated.", "search": "The learned potential PET-MAD-S v1.6.0, corrected to this case's 11 r²SCAN+rVV10 points, proposed the structures. From 6 unlike places it found 1 site and traced 1 path between sites. Exchange with the surface's atoms isn't covered. Every energy here is DFT's, but which sites a saddle joins, and the stability of each point in other directions, rest on that corrected potential.", "left_out": "The energies have no zero-point or thermal part, and no spin–orbit coupling. The cell is neutral, and the surface has no defects but those named."}, "known_errors": ["Against 87 measured barriers on flat faces, mostly of metals, r²SCAN+rVV10's median error is 26% (0.08 eV), more often too high than too low, which misses our mark of 20%. Between cases that share an adatom or a substrate and differ by over 0.1 eV, it has the right order in 169 of 186 pairs, with a mean error of 47% of the mean difference. The measurements have errors too, and those of different laboratories sometimes differ severalfold. Only 9 of them aren't on metals (Ge(001), Si(001), TiO2(110), graphene), and there the median error is 31% (0.09 eV), or 26% in PBEsol.", "Against 26 measured adsorption energies of metal atoms, nearly all on metals, r²SCAN+rVV10's median error is 26% (0.53 eV; always guessing the measured median gives 15%), and it binds too strongly in 21. That misses our mark of 10%.", "A harder search from other starts, begun on another potential, was made for 10 random cases of this sort. It changed 1 of 8 barriers by over 0.03 eV (+0.03 eV), and 1 more had a value in only one of the searches. Rearranged structures are only met by chance, and it met one over 0.1 eV below the usual search's lowest in none of those cases. In one its lowest site was 0.4 eV (15%) higher.", "In 5 random cases on sheets, a wider cell changed barriers by a mean of 0.01 eV (2% of their mean size) and at most 0.02 eV, and adsorption energies by a mean of 0.03 eV (1% of their mean size) and at most 0.08 eV. In 1 case the larger cell gave no barrier."], "meanings": "An adsorption energy is from the clean slab and the free atom, and is negative where the atom binds. A barrier for hopping is the highest saddle on the lowest route that was found from the adatom's lowest site to a copy of it, less that site's energy. A structure counts as rearranged, and not as a site, if an atom of the slab has left its place, or if the adatom lies over 2 Å below where it would touch the slab from above (by covalent radii).", "energies_eV": {"barrier for hopping, in the easiest direction": {"r²SCAN+rVV10": 0.202, "rev-vdW-DF2": 0.203, "PBEsol": 0.23, "HSE06": 0.147}, "adsorption energy": {"r²SCAN+rVV10": -1.292, "rev-vdW-DF2": -1.129, "PBEsol": -1.358, "HSE06+D3(BJ)": -0.973}}, "agreement_between_methods": ["The barrier for hopping spans 0.083 eV among these 4 methods, or 42% of their mean size.", "The adsorption energy spans 0.385 eV among these 4 methods, or 32% of their mean size.", "They agree on the sign of each energy that more than one of them gives."], "beyond_DFT": "RPA single points on r²SCAN+rVV10's structures put the easiest hop's saddle +0.17 eV from the site. They take PBEsol's orbitals without spin, a cutoff of 570 eV, a screening cutoff of 300 eV and the same k-mesh, and their convergence in those wasn't tested.", "rates_per_second": {"about": "At 25, 100, 250 and 400 °C, for crossing one copy of that saddle from the site that its barrier counts from, by transition-state theory with no tunnelling or recrossing. Every method takes r²SCAN+rVV10's prefactors, which treat the adatom alone, on a held slab, as a quantum harmonic oscillator. The prefactors haven't been checked against measurements, and an error of 0.1 eV in a barrier changes a rate 49-fold at 25 °C and 5.6-fold at 400 °C.", "hopping, in the easiest direction": {"prefactor": "1.4e12, 1.4e12, 1.4e12, 1.4e12 (from vibrations of 1.1, 1.1 and 4.6 THz at the site, and 0.9 and 4.0 THz across the saddle)", "note": "The barrier is under 3 kT from 400 °C in HSE06. The motion is then no longer by separate hops, and the rate is only a scale.", "r²SCAN+rVV10": "5.4e8, 2.6e9, 1.6e10, 4.3e10", "rev-vdW-DF2": "5.2e8, 2.5e9, 1.6e10, 4.2e10", "PBEsol": "1.8e8, 1.1e9, 8.5e9, 2.7e10", "HSE06": "4.6e9, 1.5e10, 5.4e10, 1.1e11", "fastest_over_slowest": "25, 13, 6.3, 4.2"}}, "routes_in_r²SCAN+rVV10": {"barrier for hopping, in the easiest direction": "Routes of this height span the whole plane. On the corrected potential one of them has 1 move, of 2.5 Å, and advances by (1.2, 2.2) Å."}, "sites_and_saddles_in_r²SCAN+rVV10": {"lowest site": {"place": "the site above N", "nearest_neighbours_A": "1 N at 2.12, 2 B at 2.53, 1 B at 2.54", "height_over_the_clean_slab's_outermost_atom_A": 2.16, "most_displaced_atom_of_the_slab": "B, by 0.10 Å", "adatom's_Bader_charge_e": 0.05, "adatom's_Hirshfeld_moment_muB": 0.0, "highest_filled_and_lowest_empty_level_at_the_sampled_k_points_from_the_vacuum_eV": {"r²SCAN+rVV10": [-4.57, -2.38], "HSE06+D3(BJ)": [-5.18, -2.03]}, "atoms_around_the_adatom_A": "Pd 0.00 0.00 0.00; N 0.00 0.01 -2.12; B -1.26 -0.72 -2.07; B 1.27 -0.72 -2.07; B 0.00 1.47 -2.07; N -1.25 -2.16 -2.14; N 1.25 -2.16 -2.14; N -2.51 0.01 -2.13; N 2.51 0.01 -2.13; N -1.25 2.18 -2.13; N 1.26 2.18 -2.13; B 0.00 -2.88 -2.15; B -2.50 1.46 -2.15; B 2.51 1.46 -2.15"}, "saddle of the hop": {"energy_over_the_lowest_site_eV": 0.202, "place": "0.7 Å from the site above B", "nearest_neighbours_A": "1 B at 2.18", "height_over_the_clean_slab's_outermost_atom_A": 2.18, "most_displaced_atom_of_the_slab": "B, by 0.11 Å", "adatom's_Bader_charge_e": 0.06, "adatom's_Hirshfeld_moment_muB": 0.0, "highest_filled_and_lowest_empty_level_at_the_sampled_k_points_from_the_vacuum_eV": {"r²SCAN+rVV10": [-4.29, -2.5], "HSE06+D3(BJ)": [-5.09, -2.13]}, "adatom's_rough_share_of_the_motion_along_the_path": 0.84, "atoms_around_the_adatom_A": "Pd 0.00 0.00 0.00; B 0.60 0.35 -2.06; N -0.67 1.07 -2.13; N 0.59 -1.12 -2.14; B -1.92 0.34 -2.16; B -0.66 -1.83 -2.16; N 1.85 1.07 -2.16; N -1.91 -1.11 -2.20; B -0.66 2.51 -2.14; B 1.85 -1.83 -2.15; B 1.85 2.51 -2.17; B 3.10 0.34 -2.17; N 0.59 3.23 -2.16; N 3.09 -1.10 -2.16; N -3.16 1.06 -2.17; N -0.66 -3.27 -2.17"}}, "clean_surface": {"band_edges_on_a_Γ_centred_3x3_mesh_from_the_vacuum_eV": {"r²SCAN+rVV10": [-6.04, -0.84], "HSE06+D3(BJ)": [-6.57, -0.9]}, "the_same_at_the_k_points_of_the_adatom's_runs,_which_can_miss_the_edges": {"r²SCAN+rVV10": [-6.23, -0.84], "HSE06+D3(BJ)": [-6.77, -0.9]}}, "free_atom": {"moment_muB": {"r²SCAN+rVV10": 0.0, "rev-vdW-DF2": 0.0, "PBEsol": 0.0, "HSE06+D3(BJ)": 0.0}}, "run_times": ["r²SCAN+rVV10 scan of a sheet's lattice constant in the DFT code (2 atoms): 7 s on 8 vCPUs (AMD EPYC).", "r²SCAN+rVV10 relaxation of a clean slab (50 atoms): 38 s on 16 vCPUs (AMD EPYC).", "search for sites and paths on the learned potential PET-MAD-S v1.6.0 (51 atoms): 64 s on 8 vCPUs (AMD EPYC).", "r²SCAN+rVV10 single points that steer the search in the DFT code, 3 runs (51 atoms): 12 to 19 s each on one H100.", "search for sites and paths on the learned potential PET-MAD-S v1.6.0, corrected to the DFT points so far, 2 runs (51 atoms): 119 to 129 s each on 8 vCPUs (AMD EPYC, Intel Xeon).", "r²SCAN+rVV10 points that settle a minimum, and its search for lower states, in the DFT code (51 atoms): 34 s on one H100.", "r²SCAN+rVV10 points that settle a saddle, and its search for lower states, in the DFT code (51 atoms): 50 s on one H100.", "r²SCAN+rVV10 single point of a clean slab, with the search for lower states, in the DFT code (50 atoms): 35 s on 16 vCPUs (AMD EPYC).", "r²SCAN+rVV10 states of a free atom in the DFT code (1 atoms): 108 s on 8 vCPUs (AMD EPYC).", "r²SCAN+rVV10 single point of a clean slab, for its band edges, in the DFT code (50 atoms): 6 s on one H200.", "r²SCAN+rVV10 single points for the adatom's vibrations in the DFT code, 2 runs (51 atoms): 14 to 16 s each on one H100.", "rev-vdW-DF2 scan of a sheet's lattice constant in the DFT code (2 atoms): 8 s on 8 vCPUs (AMD EPYC).", "rev-vdW-DF2 relaxation of a clean slab, 2 runs (50 atoms): 7 to 60 s each on 16 vCPUs (AMD EPYC).", "rev-vdW-DF2 single point of a clean slab, with the search for lower states, in the DFT code (50 atoms): 23 s on 16 vCPUs (AMD EPYC).", "rev-vdW-DF2 states of a free atom in the DFT code (1 atoms): 38 s on 8 vCPUs (AMD EPYC).", "rev-vdW-DF2 points that settle a minimum, and its search for lower states, in the DFT code (51 atoms): 41 s on one H100.", "rev-vdW-DF2 points that settle a saddle, and its search for lower states, in the DFT code (51 atoms): 65 s on one H100.", "PBEsol scan of a sheet's lattice constant in the DFT code (2 atoms): 7 s on 8 vCPUs (AMD EPYC).", "PBEsol relaxation of a clean slab, 2 runs (50 atoms): 7 to 28 s each on 16 vCPUs (AMD EPYC).", "PBEsol single point of a clean slab, with the search for lower states, in the DFT code (50 atoms): 20 s on 16 vCPUs (AMD EPYC).", "PBEsol states of a free atom in the DFT code (1 atoms): 21 s on 8 vCPUs (AMD EPYC).", "PBEsol points that settle a minimum, and its search for lower states, in the DFT code (51 atoms): 30 s on one H100.", "PBEsol points that settle a saddle, and its search for lower states, in the DFT code (51 atoms): 42 s on one H100.", "HSE06+D3(BJ) single point of a clean slab, with the search for lower states, in the DFT code (50 atoms): 27 s on one H200.", "HSE06+D3(BJ) states of a free atom in the DFT code (1 atoms): 50 s on 8 vCPUs (Intel Xeon).", "HSE06+D3(BJ) single point of a clean slab, for its band edges, in the DFT code (50 atoms): 14 s on one H200.", "HSE06+D3(BJ) single points, with the search for lower states, in the DFT code (51 atoms): 26 s on one H100.", "RPA single points on PBEsol's orbitals in the DFT code (51 atoms): 342 s on one H100."]}